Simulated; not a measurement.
{"formula": "Rb2NaNpBr6", "space_group": "P2_1/c", "property": "relaxed structure and formation energy", "method": {"name": "r²SCAN+U (U = 1 eV on Np)", "program": "dft", "known_error": "On 18 oxides and halides of Np and Pu in our tests, each left out of the fit of its elements' energies, it missed measured formation enthalpies by 0.04 eV per atom on average, but, partly against estimated enthalpies, it put some halides 0.05 to 0.27 too low."}, "notes": ["A learned potential took the relaxation's first steps, and DFT finished it. No distortion of lower symmetry was looked for, except any that an order of spins or orbitals brings, so the crystal may be unstable against one.", "The values with spin–orbit coupling rest on a further run, with no atom moved and the spins started along c. All the others leave it out.", "The hull is built from a list of measured and predicted phases of these elements, in the same method. Most of those were relaxed by a learned potential and then loosely by DFT, which in a few left the potential's cell as it was.", "The energies of the metals with a U, and of O₂, F₂ and Cl₂, each have a shift that is fitted to measured formation enthalpies.", "In our tests on halides, partly against estimated enthalpies, the method favoured trivalent Np too much, by up to 0.25 eV per atom, which bears on the energy above the hull.", "A label such as Br1 counts that element's sites, in the structure's order.", "The formation energy is relative to bcc Rb, bcc Na, Np's fitted energy and solid Br₂.", "Our list of phases has no other structure of this formula, so none was compared.", "The moments on neptunium are the spins alone, without the orbital moment, which opposes the spin and is usually as large or larger. The real moments on neptunium, and their order, may be quite different, or they may vanish.", "Neptunium has no stable isotope, so this crystal is radioactive.", "The formation energy isn't corrected for spin–orbit coupling.", "In our tests on NpO₂ and PuO₂, the gap in r²SCAN+U was 0.9 to 1.4 eV too narrow (against the measured gaps in McCleskey et al., J. Appl. Phys. 113, 013515, 2013).", "With spin–orbit coupling a gap in r²SCAN+U is usually too narrow, so it needn't be nearer the real one than the gap without.", "r²SCAN+U can choose the wrong magnetic order, or give one to a crystal that really has none."], "caution": "Some of these results are doubtful; see the notes after them.", "structure": {"cell": {"a": 7.783, "b": 8.259, "c": 13.646, "beta": 124.29}, "sites": [["Rb", "4e", 0.2264, 0.0722, 0.7505], ["Na", "2a", 0, 0, 0], ["Np", "2d", 0.5, 0, 0.5], ["Br", "4e", 0.1509, 0.1962, 0.4526], ["Br", "4e", 0.2659, 0.7033, 0.4568], ["Br", "4e", 0.3406, 0.0225, 0.2508]], "relaxed_in": "r²SCAN+U (U = 1 eV on Np)", "before_relaxation": {"source": "a calculated one from the Alexandria database", "space_group": "P2_1/c", "cell": {"a": 7.918, "b": 8.309, "c": 13.835, "beta": 124.67}, "sites": [["Rb", "4e", 0.2303, 0.0659, 0.7506], ["Na", "2a", 0, 0, 0], ["Np", "2d", 0.5, 0, 0.5], ["Br", "4e", 0.1593, 0.1976, 0.4531], ["Br", "4e", 0.2643, 0.7088, 0.4568], ["Br", "4e", 0.3419, 0.0243, 0.2537]]}}, "values": {"formation_energy_eV_per_atom": -1.976, "energy_above_hull_meV_per_atom": 16, "band_gap_eV": 2.84, "gap_is_direct": true, "least_direct_gap_eV": 2.84, "density_g_per_cm3": 4.17, "volume_Å3_per_atom": 36.23, "magnetic_order": "ferromagnetic", "kind_of_order_is_decided_in_this_method": false, "net_moment_μB_per_formula_unit": 4.0, "band_gap_with_spin_orbit_eV": 2.69, "dimensions_of_bonding": 3, "is_polar": false, "nearest_neighbours_Å": {"Np–Br": 2.9, "Na–Br": 2.92, "Rb–Br": 3.46}, "neighbours": {"Rb": "8 Br at 3.46 to 3.90 Å [1 more Br at 4.47 Å]", "Na": "6 Br (2 at 2.92, 2 at 2.97 and 2 at 2.99 Å) [NaBr₆ octahedron]", "Np": "6 Br (2 at 2.90 and 4 at 2.91 Å) [NpBr₆ octahedron]", "Br1": "1 Np at 2.91 Å, 1 Na at 2.99 Å and 3 Rb (1 at 3.47, 1 at 3.67 and 1 at 3.90 Å)", "Br2": "1 Np at 2.91 Å, 1 Na at 2.97 Å and 3 Rb (1 at 3.50, 1 at 3.73 and 1 at 3.87 Å)", "Br3": "1 Np at 2.90 Å, 1 Na at 2.92 Å and 2 Rb at 3.46 and 3.47 Å"}, "lowest_mixture_of_other_formulas": [{"formula": "Rb2NpBr5", "space_group": "Pnma", "share_of_atoms": 0.8, "formation_energy_eV_per_atom": -2.038, "structure_is_by_analogy": true}, {"formula": "NaBr", "space_group": "Fm-3m", "share_of_atoms": 0.2, "formation_energy_eV_per_atom": -1.807, "structure_is_from": "the Materials Project"}], "energy_above_that_mixture_meV_per_atom": 16}, "notes_on_the_results": {"notes": ["Through its 6 Br, Na shares corners with 6 Np. Through its 6 Br, Np shares corners with 6 Na. That count leaves out Rb.", "The magnetic order is undecided, since the lowest states are too close to rank with confidence. The spins lie 7.8 Å or more apart and hardly couple, so they would be paramagnetic at all but the lowest temperatures.", "Occupations of the f shells' natural orbitals, out of 1 for each spin, with U = 1 eV on Np: Np, majority 1.00 × 4, 0.04 × 2, 0.01 and minority 0.04, 0.03 × 2, 0.01 × 3, 0.00. These 5f orbitals are found without spin–orbit coupling, which would mix them, so the real states are combinations of them.", "The electrons with a U may settle in several states, and this is the lowest that a search found in this cell.", "The band gap is direct, at the zone-boundary point k = (0.5, 0, 0). Both edges of the gap belong to the majority spin. The valence bands are as high at Γ, to within 0.01 eV. Here k is in the reciprocal axes of the conventional cell."]}, "run_times": {"relaxation_and_ground_state": ["The learned potential PET-OMat, first guess at the structure, which DFT may not use (20 atoms): 9 s on 4 vCPUs (Intel Xeon).", "r²SCAN+U single point, 7 runs (spin-polarised): from 18 s (40 atoms, 9 k-points, light settings) to 1.7 min (20 atoms, 18 k-points) on 16 vCPUs, summing to 5.5 min.", "r²SCAN+U single point, 4 runs (20 atoms, 8 k-points, spin-polarised, light settings): 56 to 72 s each on 4 vCPUs (Intel Xeon), summing to 4.1 min.", "r²SCAN+U search for the lowest filling of the orbitals, 2 runs (20 atoms, 4 k-points, spin-polarised, light settings): 1.7 to 4.9 min each on 4 vCPUs (Intel Xeon).", "r²SCAN+U relaxation, 5 runs (spin-polarised): from 3.9 min (20 atoms, 60 k-points, 2 steps) to 17 min (40 atoms, 36 k-points, 2 steps) on 16 vCPUs, summing to 43 min.", "r²SCAN+U single point with band energies, 3 runs (20 atoms, spin-polarised): from 38 s (8 k-points, bands at 18 k-points) to 3.6 min (72 k-points, bands at 57 k-points) on 16 vCPUs (Intel Xeon), summing to 6.2 min.", "r²SCAN+U+SOC single point with band energies, 2 runs (20 atoms, 8 k-points): 8.0 min (bands at 18 k-points) and 61 min (with a search for the band edges over many further k-points) on 16 vCPUs (Intel Xeon).", "Together these used 34 vCPU-hours."]}}